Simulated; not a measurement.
{"formula": "C9H5Cl2NO", "space_group": "P2/c", "property": "orbital make-up of the electronic states", "method": {"name": "r²SCAN+rVV10, with Löwdin's projections of the states", "program": "our DFT code", "known_error": "In our tests on 61 crystals, our DFT code and VASP agreed within 0.05 eV on a centre and 1 point on a share nine times in ten, but another choice of orbitals often changes a share by 10 to 60% of itself, and typically moves a centre by 0.1 eV, or by 0.3 for an early metal's d and 0.7 for a metal's p."}, "notes": ["Our DFT code projects the states on free atoms' orbitals, made orthogonal by Löwdin's method, and our own script averages over energy, so counts and shares are approximate.", "A shell's centre is the mean energy of the middle 80% of its filled states, over all its element's atoms, and its marks are the means around their 10% and 90% points. Its count includes its share of the bonds, so a formally empty shell has one too.", "Energies are from the valence-band top, and states are counted down to −12 eV. A shell may have gaps between its marks, so its centre is a mean and needn't be a level. Weight in a distant band can pull a mark far out, and the centre too.", "The shares of the highest filled and the lowest empty state are means over any states that are degenerate with them. Those within 0.3 eV can differ, since a flatter band nearby can outweigh that state.", "The rest of the states lies in shells that aren't named, such as most elements' outer s, or in no orbital, as between the atoms.", "The remaining notes are on the crystal's structure and ground state.", "In a crystal of molecules, the gap in r²SCAN+rVV10 was typically 35 to 45% narrower than by G₀W₀ in our tests."], "caution": "Some of these results are doubtful; see the notes after them.", "values": {"filled_shells": {"C 2p": {"electrons_per_atom": 2.6, "centre_eV": -5.53, "lower_mark_eV": -9.8, "upper_mark_eV": -1.5}, "H 1s": {"electrons_per_atom": 0.6, "centre_eV": -6.59, "lower_mark_eV": -10.2, "upper_mark_eV": -3.9}, "O 2p": {"electrons_per_atom": 4.6, "centre_eV": -5.16, "lower_mark_eV": -9.7, "upper_mark_eV": -1.6}, "N 2p": {"electrons_per_atom": 3.4, "centre_eV": -4.2, "lower_mark_eV": -8.8, "upper_mark_eV": -1.7}, "Cl 3p": {"electrons_per_atom": 5.1, "centre_eV": -3.65, "lower_mark_eV": -6.9, "upper_mark_eV": -2.0}}, "shares_within_0.3_eV_of_the_valence_band_top_percent": {"C 2p": 62, "Cl 3p": 16, "O 2p": 16, "N 2p": 4, "the rest": 2}, "shares_within_0.3_eV_of_the_conduction_band_bottom_percent": {"C 2p": 73, "N 2p": 18, "O 2p": 2, "Cl 3p": 2, "the rest": 4}, "shares_of_the_highest_filled_state_percent": {"C 2p": 66, "O 2p": 16, "Cl 3p": 14, "N 2p": 3, "the rest": 1}, "shares_of_the_lowest_empty_state_percent": {"C 2p": 74, "N 2p": 17, "O 2p": 3, "Cl 3p": 2, "the rest": 4}}, "structure": {"cell": {"a": 15.451, "b": 3.746, "c": 16.02, "beta": 118.52}, "sites": [["C", "4g", 0.0589, 0.093, 0.4309], ["C", "4g", 0.136, 0.1843, 0.5207], ["C", "4g", 0.1654, 0.1547, 0.8841], ["C", "4g", 0.1781, 0.3239, 0.811], ["C", "4g", 0.2306, 0.0975, 0.5419], ["C", "4g", 0.2484, 0.0792, 0.9742], ["C", "4g", 0.2727, 0.4221, 0.8318], ["C", "4g", 0.3428, 0.186, 0.99], ["C", "4g", 0.3548, 0.3552, 0.9204], ["H", "4g", 0.017, 0.1549, 0.0885], ["H", "4g", 0.0409, 0.2617, 0.7127], ["H", "4g", 0.1212, 0.3189, 0.5724], ["H", "4g", 0.2921, 0.1636, 0.6104], ["H", "4g", 0.4268, 0.4354, 0.9317], ["O", "4g", 0.103, 0.3897, 0.7254], ["N", "4g", 0.0725, 0.07, 0.865], ["Cl", "4g", 0.2915, 0.3758, 0.2449], ["Cl", "4g", 0.4453, 0.1013, 0.0988]], "relaxed_in": "r²SCAN+rVV10", "starting_structure": "a measured one from the Crystallography Open Database"}, "ground_state": {"method": "r²SCAN+rVV10", "program": "our DFT code", "energy_above_hull_meV_per_atom": 282, "magnetic_order": "none"}, "notes_on_the_results": {"notes": ["What a shell has below the lowest energy that is counted, as in the 2s bands of N, O and F, is left out, so its count can be short. That limit may run through a band here, so the marks and centres of H 1s may depend on it."]}, "run_times": {"this_property": ["Our DFT code, r²SCAN+rVV10 single point with density of states (72 atoms, 63 k-points, 240-point k-mesh for the density of states): 3.6 min on 16 vCPUs (Intel Xeon)."]}}